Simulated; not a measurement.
{"formula": "ZrPt", "space_group": "Cmcm", "property": "a calculation that gave no result", "of": "relaxed structure and ground state", "method": {"name": "AM05", "program": "VASP 6.6.1", "in_general": "The crystal is relaxed with density functional theory in VASP, a plane-wave PAW code, using AM05, a GGA functional, with spin. DFT starts from a learned potential's guess (PET-MAD or PET-OMat) where that lies near the starting structure, and from the starting structure too where the guess goes far. A few collinear magnetic orders are tried wherever a moment survives, and the relaxation keeps the starting symmetry unless such an order lowers it. All this is at 0 K, for perfectly ordered crystals, without zero-point energy, spin–orbit coupling, a Hubbard U or long-range dispersion forces. VASP gives the energies, forces and stresses, and our own optimiser moves the atoms and the cell, with the stress corrected for the finite cutoff."}, "notes": ["Its times may leave out other runs that it had begun."], "structure": {"relaxed_in": null, "starting_structure": "a calculated one from the Materials Project", "before_relaxation": {"space_group": "Cmcm", "cell": {"a": 3.433, "b": 10.407, "c": 4.282}, "sites": [["Zr", "4c", 0, 0.1413, 0.25], ["Pt", "4c", 0, 0.4077, 0.25]]}}, "notes_on_the_results": {"notes": ["The electrons did not reach self-consistency."]}, "run_times": {"this_calculation": ["VASP, AM05 single point (4 atoms, 72 k-points, spin-polarised, light settings): 30 s on 16 vCPUs (AMD EPYC).", "The learned potential PET-OMat, finite-difference Hessian to precondition DFT's relaxation (4 atoms): 12 s on 4 vCPUs (AMD EPYC).", "VASP, AM05 relaxation, with its SCF unconverged, 2 runs (4 atoms, 240 k-points): 37 to 40 s each on 16 vCPUs.", "VASP, check of an input that wasn't run, unfinished: 2 s on 16 vCPUs (Intel Xeon).", "Together these used 30 vCPU-minutes."]}}